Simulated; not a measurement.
{"material": "amorphous Ta₀.₇La₀.₃O₁.₆N₀.₄ on GaN", "family": "amorphous insulators on GaN and silicon carbide", "design": {"channel": "GaN", "host": "Ta", "guest": "La", "share": 0.3, "nitrogen": 0.2}, "what": "one cell of amorphous Ta₀.₇La₀.₃O₁.₆N₀.₄", "formula": "La10Ta23N13O53", "method": "Quenched from the melt with the learned potential PET-MAD, which also gave the vibrations, and relaxed with its cell in r²SCAN (our DFT code). The gap with vibrations is from one snapshot, so its difference from the gap at rest is noisy. A gap is at Γ. It passes over one filled level for every 20 anions, and up to as many empty ones that are spread over fewer than ten atoms. The optical permittivity is from r²SCAN in VASP.", "check_against_measurements": {"summary": "Barriers for holes were compared with 18 photoemission values from three groups, mostly of simple oxides on GaN. A change of insulator within one group's values was 0.63 eV off, against 1.03 eV for predicting no change, but among the metal oxides alone it was hardly better than predicting no change. Barriers for electrons failed the same check (1.6 eV off, no better than no change), and oxynitrides, the interface's own dipole and the other properties are unchecked.", "properties": {"barrier for holes": {"bar": "missed, with an error in a change of 0.63 eV, where 0.5 was allowed and predicting no change gives 1.03", "least_change_taken_as_resolved": "0.65 eV"}}, "failed": {"barrier for electrons": "an error in a change of 1.63 eV, against a bar of 0.50 and 1.60 for predicting no change"}}, "known_limit": "Against 12 measured cases on GaN and SiC, ten of this method's conduction edges were within about 0.8 eV, as often high as low. MgO's was about 3 eV too low, and that of an oxide of Al and Ti 1.5 eV too high. So a change in the barrier for electrons between insulators was no better than predicting none.", "caveats": ["By our own rule, a cell is partly crystallised if its cations' strongest Bragg peak is over half a perfect crystal's. Glassy ones have 0.15 to 0.4 of it, and some lie between.", "The hybrid's gaps of these glasses can miss those of real films by about 2 eV either way. Silica's is 9.9 eV against a measured 8.9 (Afanas'ev and Stesmans, 2000), and MgO's barriers on GaN are 2.3 eV for holes and 0.1 for electrons, against a measured 1.2 and 2.8 (Supardan and colleagues, 2019)."], "quench_ps": 14.4, "partly_crystallised": false, "density_g_cm3": 7.155, "optical_permittivity_zz": 4.544, "gap_ev": {"r2scan": 3.213, "hse06": 4.064, "dielectric_dependent_pbe0": 4.58, "dielectric_dependent_pbe0_with_vibrations": 4.252}, "cations": {"La": {"anions_around": 7.4, "median_bond_angstrom": 2.537}, "Ta": {"anions_around": 5.174, "median_bond_angstrom": 1.962}}, "largest_force_left_ev_angstrom": 0.056, "structure_from_learned_potential": {"lattice_angstrom": [[11.525, 0.0, 0.0], [0.0, 11.525, 0.0], [0.0, 0.0, 11.525]], "sites_fractional": [["La", 0.7677, 0.8532, 0.8923], ["O", 0.2846, 0.9516, 0.3438], ["N", 0.0483, 0.4322, 0.422], ["O", 0.1708, 0.9038, 0.1111], ["Ta", 0.1472, 0.577, 0.1501], ["Ta", 0.9451, 0.4043, 0.802], ["Ta", 0.505, 0.0238, 0.9137], ["Ta", 0.6578, 0.5548, 0.0271], ["O", 0.3322, 0.6442, 0.6758], ["N", 0.0121, 0.7283, 0.5519], ["O", 0.7678, 0.148, 0.6249], ["Ta", 0.3918, 0.1691, 0.0998], ["N", 0.4104, 0.9416, 0.801], ["O", 0.6255, 0.0428, 0.7906], ["N", 0.1144, 0.3899, 0.1711], ["Ta", 0.873, 0.024, 0.647], ["Ta", 0.0367, 0.6022, 0.4241], ["N", 0.2218, 0.1691, 0.1842], ["La", 0.6295, 0.5652, 0.7319], ["O", 0.8654, 0.6033, 0.3991], ["O", 0.337, 0.8718, 0.5959], ["O", 0.225, 0.1747, 0.7626], ["O", 0.2803, 0.5042, 0.2643], ["O", 0.2927, 0.6539, 0.1022], ["O", 0.8173, 0.8655, 0.6796], ["La", 0.4145, 0.0912, 0.432], ["O", 0.6872, 0.9184, 0.2866], ["O", 0.767, 0.1966, 0.976], ["Ta", 0.6013, 0.1297, 0.6478], ["La", 0.8611, 0.0354, 0.3037], ["La", 0.3638, 0.3203, 0.7972], ["O", 0.4689, 0.8229, 0.2294], ["O", 0.8701, 0.9616, 0.0545], ["O", 0.6038, 0.2777, 0.7493], ["La", 0.118, 0.8344, 0.9293], ["La", 0.449, 0.6258, 0.2637], ["O", 0.4066, 0.3224, 0.1813], ["Ta", 0.919, 0.7046, 0.6834], ["O", 0.9718, 0.5504, 0.7366], ["N", 0.8274, 0.3886, 0.2743], ["Ta", 0.1164, 0.256, 0.0457], ["N", 0.0765, 0.6548, 0.2746], ["O", 0.0551, 0.9718, 0.323], ["O", 0.7202, 0.5902, 0.1788], ["O", 0.0202, 0.0524, 0.5946], ["Ta", 0.1833, 0.0032, 0.2313], ["Ta", 0.285, 0.0349, 0.7094], ["O", 0.7884, 0.3916, 0.8281], ["O", 0.5069, 0.6135, 0.0635], ["N", 0.943, 0.2202, 0.1327], ["O", 0.2008, 0.6084, 0.4843], ["O", 0.4921, 0.68, 0.8433], ["Ta", 0.2689, 0.3427, 0.2623], ["O", 0.2881, 0.7499, 0.8715], ["O", 0.4331, 0.1419, 0.6729], ["Ta", 0.5469, 0.4043, 0.4827], ["Ta", 0.4112, 0.7905, 0.7211], ["O", 0.3583, 0.0392, 0.0035], ["O", 0.9768, 0.3002, 0.691], ["O", 0.245, 0.0743, 0.5488], ["O", 0.8311, 0.9667, 0.4851], ["N", 0.593, 0.9295, 0.0165], ["O", 0.5544, 0.7646, 0.6493], ["O", 0.6871, 0.4682, 0.518], ["O", 0.7157, 0.1586, 0.2257], ["O", 0.2664, 0.2729, 0.9871], ["Ta", 0.9064, 0.0938, 0.9729], ["O", 0.6281, 0.6624, 0.3808], ["La", 0.1445, 0.8907, 0.5107], ["La", 0.688, 0.8232, 0.5015], ["O", 0.7093, 0.3901, 0.051], ["Ta", 0.9879, 0.3412, 0.298], ["N", 0.514, 0.2009, 0.9653], ["Ta", 0.7881, 0.2763, 0.1505], ["O", 0.4177, 0.5163, 0.4437], ["N", 0.7266, 0.6437, 0.9161], ["O", 0.3205, 0.4954, 0.8987], ["Ta", 0.6443, 0.2975, 0.9053], ["O", 0.0337, 0.3525, 0.9314], ["O", 0.9528, 0.7738, 0.8312], ["Ta", 0.3717, 0.633, 0.9507], ["O", 0.1662, 0.9309, 0.7433], ["O", 0.2368, 0.4004, 0.6416], ["O", 0.584, 0.4371, 0.3219], ["N", 0.4725, 0.0814, 0.2163], ["O", 0.7742, 0.657, 0.6301], ["O", 0.5546, 0.2425, 0.5034], ["N", 0.8854, 0.0377, 0.8236], ["La", 0.1155, 0.2445, 0.5544], ["O", 0.0745, 0.1076, 0.9784], ["O", 0.5686, 0.4473, 0.9049], ["Ta", 0.3096, 0.5271, 0.572], ["O", 0.0773, 0.6338, 0.0211], ["O", 0.2934, 0.2802, 0.409], ["Ta", 0.7291, 0.5398, 0.3387], ["O", 0.4702, 0.4443, 0.6349], ["O", 0.9953, 0.2018, 0.3794], ["Ta", 0.5631, 0.9407, 0.1851], ["O", 0.5782, 0.0099, 0.5389]]}, "structure_after_r2scan": {"lattice_angstrom": [[11.833, 0.113, 0.075], [0.113, 11.342, 0.186], [0.075, 0.186, 11.386]], "sites_fractional": [["La", 0.7731, 0.8568, 0.9004], ["O", 0.2871, 0.9412, 0.3478], ["N", 0.035, 0.4375, 0.426], ["O", 0.1781, 0.8952, 0.1125], ["Ta", 0.1456, 0.575, 0.1538], ["Ta", 0.9379, 0.3983, 0.8007], ["Ta", 0.5061, 0.0183, 0.916], ["Ta", 0.6532, 0.5571, 0.0251], ["O", 0.3226, 0.6645, 0.6573], ["N", 0.0067, 0.7332, 0.5516], ["O", 0.7649, 0.1489, 0.6241], ["Ta", 0.4002, 0.1693, 0.1012], ["N", 0.4135, 0.9352, 0.8073], ["O", 0.6251, 0.0402, 0.7928], ["N", 0.1112, 0.3875, 0.173], ["Ta", 0.8739, 0.0246, 0.6451], ["Ta", 0.0249, 0.6091, 0.4214], ["N", 0.2246, 0.1672, 0.1858], ["La", 0.6323, 0.5617, 0.7262], ["O", 0.8571, 0.616, 0.3932], ["O", 0.3558, 0.8948, 0.5913], ["O", 0.2302, 0.1738, 0.7649], ["O", 0.2717, 0.5029, 0.2659], ["O", 0.2903, 0.6511, 0.1013], ["O", 0.8172, 0.8671, 0.6856], ["La", 0.4133, 0.0782, 0.4411], ["O", 0.6965, 0.9135, 0.2863], ["O", 0.7678, 0.1959, 0.9805], ["Ta", 0.6037, 0.1312, 0.6452], ["La", 0.8711, 0.0296, 0.2975], ["La", 0.3662, 0.3203, 0.793], ["O", 0.4781, 0.8265, 0.2388], ["O", 0.8724, 0.9613, 0.0584], ["O", 0.6012, 0.2797, 0.7481], ["La", 0.1192, 0.8311, 0.9295], ["La", 0.445, 0.6263, 0.2592], ["O", 0.3998, 0.3257, 0.175], ["Ta", 0.9178, 0.7056, 0.6877], ["O", 0.972, 0.5478, 0.7398], ["N", 0.8259, 0.3928, 0.2767], ["Ta", 0.1189, 0.2515, 0.0462], ["N", 0.0682, 0.6612, 0.2697], ["O", 0.064, 0.9708, 0.3243], ["O", 0.7114, 0.5957, 0.1764], ["O", 0.0197, 0.0478, 0.5948], ["Ta", 0.1906, 0.9958, 0.2312], ["Ta", 0.2928, 0.034, 0.7112], ["O", 0.783, 0.3886, 0.8207], ["O", 0.5021, 0.6134, 0.0595], ["N", 0.9411, 0.2185, 0.1401], ["O", 0.1891, 0.6107, 0.4782], ["O", 0.4857, 0.6699, 0.8341], ["Ta", 0.2652, 0.3374, 0.2607], ["O", 0.2875, 0.7467, 0.867], ["O", 0.4355, 0.1371, 0.6731], ["Ta", 0.5418, 0.4087, 0.4825], ["Ta", 0.4173, 0.7893, 0.7175], ["O", 0.3645, 0.0375, 0.0104], ["O", 0.9726, 0.2961, 0.6891], ["O", 0.242, 0.079, 0.5508], ["O", 0.8341, 0.9701, 0.4845], ["N", 0.597, 0.9244, 0.0199], ["O", 0.5561, 0.7606, 0.6425], ["O", 0.6811, 0.4676, 0.5159], ["O", 0.7215, 0.1578, 0.2338], ["O", 0.2605, 0.2734, 0.9819], ["Ta", 0.9092, 0.0967, 0.9743], ["O", 0.6241, 0.6654, 0.3823], ["La", 0.1518, 0.8889, 0.52], ["La", 0.6962, 0.8211, 0.4985], ["O", 0.7091, 0.3915, 0.0493], ["Ta", 0.9845, 0.3454, 0.3004], ["N", 0.5159, 0.1986, 0.9661], ["Ta", 0.7899, 0.2788, 0.155], ["O", 0.4097, 0.5181, 0.4383], ["N", 0.7229, 0.6465, 0.9106], ["O", 0.3189, 0.4909, 0.8959], ["Ta", 0.6451, 0.2962, 0.9052], ["O", 0.0225, 0.3419, 0.9325], ["O", 0.9569, 0.7745, 0.8333], ["Ta", 0.3679, 0.6274, 0.9493], ["O", 0.1766, 0.9255, 0.7394], ["O", 0.2376, 0.4054, 0.6397], ["O", 0.5793, 0.4445, 0.3193], ["N", 0.4789, 0.084, 0.2223], ["O", 0.7794, 0.6559, 0.631], ["O", 0.5505, 0.2443, 0.5039], ["N", 0.8894, 0.0424, 0.824], ["La", 0.1158, 0.246, 0.5578], ["O", 0.0741, 0.1021, 0.9862], ["O", 0.57, 0.4479, 0.9059], ["Ta", 0.3026, 0.536, 0.5655], ["O", 0.0846, 0.6311, 0.0169], ["O", 0.2902, 0.2779, 0.4106], ["Ta", 0.7255, 0.5437, 0.3394], ["O", 0.4661, 0.4538, 0.6338], ["O", 0.9996, 0.2042, 0.3833], ["Ta", 0.572, 0.9422, 0.1901], ["O", 0.586, 0.0093, 0.5394]]}, "run_times": ["r²SCAN and HSE06 on the channel's crystal in our DFT code (4 atoms): 11 s on 16 vCPUs (Intel Xeon).", "melt, quench and vibrations of the glass with PET-MAD, 6 runs (99 atoms): 1,516 to 1,708 s each on 4 vCPUs (AMD EPYC).", "r²SCAN relaxation of the glass in our DFT code, 6 runs (99 atoms): 224 to 492 s each on 16 vCPUs (AMD EPYC, Intel Xeon).", "levels of the glass in our DFT code, once with HSE06 and twice with dielectric-dependent PBE0, 6 runs (99 atoms): 242 to 679 s each on 16 vCPUs (AMD EPYC, Intel Xeon).", "melt and quench of the insulator on the channel with PET-MAD, 10 runs (275 atoms): 923 to 1,655 s each on 16 vCPUs (AMD EPYC, Intel Xeon).", "r²SCAN relaxation of the stack in our DFT code, 10 runs (365 atoms): 432 to 1,088 s each on 16 vCPUs (Intel Xeon)."]}